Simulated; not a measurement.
{"property": "adsorption energy beyond DFT", "adsorbate": "SiMe3Cl", "adsorbate_name": "chlorotrimethylsilane", "adsorbate_formula": "C3H9ClSi", "surface": "bare TiN(100)", "series": ["Adsorption of trimethylsilyl compounds, Me3SiX, on bare TiN(100), changing the group X", "Adsorption of the methylchlorosilanes on bare TiN(100), changing the number of Cl", "Adsorption of SiMe3Cl on the bare (100) faces of cubic nitrides and carbides, changing the compound", "Adsorption of SiMe3Cl on the metals, nitrides and oxides that meet in selective deposition, changing the surface"], "definition": "The energy of the slab with one adsorbate, less those of the relaxed clean slab and the free adsorbate, so that a negative one means binding. It has no zero-point, thermal or spin–orbit term.", "slab": "The slab was cut from the bulk crystal, with 4 atomic layers. The lowest 2 are held at the bulk's places. Its cell has 52 Ti and 52 N, and one adsorbate on one side, which is 0.86 per nm².", "structures": "A value beyond DFT is from single points on r²SCAN+rVV10's lattice and structures, and not at its own minimum. The structure with the adsorbate is the lowest found in which it stays whole, from poses that learned potentials proposed. Its Cl is bonded to 1 Ti of the surface.", "methods": {"RPA": "Exact exchange and the RPA's correlation on PBEsol's orbitals, with PAW, cutoffs of 570 eV for the orbitals and 200 eV for the response, and the DFT code's own corrections for that cutoff and for the mesh. It takes the whole slab, without spin, in a cell 26 Å high, with a shifted 2×2 mesh, and the free adsorbate in a box. The slab has Fermi–Dirac smearing of 0.1 eV.", "the functionals": "Plane-wave PAW DFT, with a dipole correction and Gaussian smearing of 0.2 eV, extrapolated to none. r²SCAN+rVV10 relaxed the slabs at a cutoff of 570 eV with a shifted 2×2 mesh, and their energies are single points with a Γ-centred 3×3 mesh. rev-vdW-DF2 and vdW-DF2 each relaxed the lowest structure and its references again, with no search of its own (so a looser form may be lower in it) and with the slab scaled to its own lattice, at 510 eV (570 for vdW-DF2). The free adsorbate is in a box, at Γ with 0.01 eV of smearing, relaxed from a conformer that the learned potential OrbMol chose. The DFT code's cutoffs are the middle of a smooth edge, and its single points have its search for lower electronic states. The slab's runs have no spin."}, "known_errors": {"beyond DFT": "This sort of face and adsorbate is unchecked against measurements. In tests of convergence alone, a finer mesh or a higher response cutoff moved the RPA by 0.01 eV (1%) on average.", "the functionals": "Against 5 measured energies of small molecules on RuO₂, IrO₂ and TiN, r²SCAN+rVV10 failed our check. It missed them by 0.47 eV on average (41% of their mean), mostly binding too strongly. The other methods' errors in the energies were 31% in rev-vdW-DF2, 17% in vdW-DF2 and 36% in RPBE. None of those adsorbates had Cl or Si. Against the RPA on its own structures, on Cu, Ru, Mo and TiN, r²SCAN+rVV10 bound molecules more strongly by 0.42 eV on average (44%, in 38 cases), and atoms and radicals by 0.45 eV (12%, in 17). rev-vdW-DF2 did so by 21% and 13%. In 70 random cases, two searches that were at least as thorough as this one differed by over 0.05 eV in five (by up to 1.2 eV, or about 50%), and in a sixth only one of them found a minimum with the molecule whole. So a lower structure is missed in a few per cent or more. In 25 cases, 1.3 to 2 times the area moved the energy by 0.02 eV on average (1%), and 0.19 at most. On ten metallic faces two more held layers moved CO's and O's energies by 0.06 eV on average (2%), and by 0.13 at most. "}, "notes": ["In r²SCAN+rVV10 the search also met a lower product of a reaction, so the whole adsorbate is at best metastable."], "adsorption_energy_eV": {"RPA": -0.5, "r²SCAN+rVV10": -0.7, "rev-vdW-DF2": -0.58, "vdW-DF2": -0.51}, "agreement": "All the methods agree on the sign.", "structure": {"about": "In Å, from the slab's nearest atom, with z along the outward normal.", "cell_ang": [[10.77, 0.0, 0.0], [0.0, 10.77, 0.0], [0.0, 0.0, 27.0]], "adsorbate": ["Si 0.89 -1.53 3.84", "C 1.35 -1.18 5.60", "H 0.45 -1.10 6.22", "H 1.97 -1.98 6.02", "H 1.90 -0.25 5.69", "C 0.00 -3.15 3.67", "H -0.93 -3.14 4.23", "H -0.25 -3.36 2.62", "H 0.61 -3.98 4.04", "C -0.05 -0.11 3.08", "H -0.78 -0.46 2.35", "H -0.60 0.45 3.84", "H 0.64 0.60 2.60", "Cl 2.73 -1.70 2.83"], "nearest_atoms_of_the_slab": ["Ti 0.00 0.00 0.00", "N -2.08 -0.42 0.14", "Ti 2.49 -1.66 0.04", "N 2.07 0.42 0.14", "N 0.41 -2.08 0.15", "N -1.24 -4.56 0.15", "Ti 0.83 -4.15 -0.01", "N -0.42 2.07 0.14", "Ti -1.66 -2.49 -0.02", "N 4.57 -1.25 0.13", "Ti 1.66 2.49 -0.01", "N 2.90 -3.74 0.13", "Ti -2.49 1.65 -0.01"]}, "run_times": ["the RPA on PBEsol's orbitals, in the DFT code, 2 runs (104 to 118 atoms): 297 to 310 s each on one H200.", "the RPA on PBEsol's orbitals, for the free adsorbate, in the DFT code (14 atoms): 30 s on one H200."]}